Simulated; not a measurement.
{"fragment": "Ir(EtCp)(cod)", "formula": "IrC15H21", "covered_by": "O*, 14 in the cell, or 7.7 a nm²", "abbreviations": {"EtCp": "ethylcyclopentadienyl, C7H9", "cod": "1,5-cyclooctadiene, C8H12"}, "face": "Ir(211)", "about": "Part of a network of reactions for the thermal atomic layer deposition of Ir on itself. The slab was cut from the crystal at rev-vdW-DF2's lattice (a = 3.859 Å), and is 8.5 Å thick, with its lowest 50% of atoms held. It has (111) terraces three atoms wide, between (100) steps. In rev-vdW-DF2's tests of this slab with Cl, CO and an adatom, a finer k-mesh than the energies' moved an energy of adsorption by up to 0.008 eV (0.4%), a wider cell (where the site was the same) by 0.009 eV (0.5%), and more held layers by 0.02 eV (1.2%), where the percentages are of those energies' mean size.", "method": "Plane-wave PAW DFT in our DFT code. rev-vdW-DF2 made the structures and vibrations, from starts that learned potentials proposed, and r²SCAN+rVV10, optB88-vdW and RPBE are single points on those structures. optB88-vdW is close kin to rev-vdW-DF2, so their agreement shows little. RPBE has no dispersion, so it binds large fragments too weakly, to the slab and to each other. A star marks what is adsorbed. Energies are electronic, with no zero-point energy unless they say so. PET-MAD ran with D3 dispersion. The slab is Ir120, with its lowest 60 atoms held, in a cell of 1.82 nm² by 30 Å, with a dipole correction. Its k-mesh is 2×2 shifted for structures and 2×2 shifted for energies, which are extrapolated from a Gaussian smearing of 0.2 eV. Each energy had a search for lower electronic states. rev-vdW-DF2's also tested for a magnet, and the other methods have spin only where it found one. In a bond or a structure the slab's atoms are marked (s) and the layer's (l), and z is from the slab's highest atom under the layer alone. Atoms count as bonded within 1.22 times the sum of their covalent radii plus 0.1 Å, and hollows of different stacking aren't told apart. Wavenumbers are with the slab held still, so by the reduced mass the stretch of a bond to one of its atoms is too low, by up to about half where that atom is much the lighter. The layer is held still too, so the stretch of a heavy atom's bond to one of its light atoms can be several times too low. The layer's copies are spectators, and whatever the equation names is added to them. Every structure has that same count, which stay whole on the slab but are arranged anew, and its energy is taken against the layer alone, as its own search arranged it, which needn't be the lowest way. What is added can squeeze the spectators into the rest of a small cell, which can cost more than on a wide face at this coverage. Only a metal atom that is added, bare or in a complex, may bond to spectators, and not if one of its ligands is their like. Any other bond to one counts as another species, and so as another step. Whether such a layer would form, or last at a process's temperature, isn't tested here.", "the_layer_alone_in_rev-vdW-DF2": {"copies_by_their_bonds": {"O to 2 Ir": 10, "O to 3 Ir": 4}}, "known_errors": ["Against 9 binding energies of H, O and small molecules on Ru, Rh and Ir, derived from measurements, the mean absolute error was 0.33 eV (29% of the mean size) in rev-vdW-DF2, 0.49 (43%) in r²SCAN+rVV10, 0.33 (29%) in optB88-vdW and 0.29 (25%) in RPBE. In rev-vdW-DF2, all of them were too strong. RPBE's error is mostly that of NH₃ and two alkanes, which it binds too weakly or not at all. In rev-vdW-DF2, 7 differences between them of over 0.2 eV (0.61 on average) were 25% off, and 100% had the right sign. So rev-vdW-DF2 missed our pass mark (0.2 eV and 25%, with differences under 50% off and 85% right in sign). Trends between faces are barely tested. No measured case had a halogen, a precursor or a large ligand, or was on Mo or a compound.", "In all 26 whole reactions that were checked against tabulated enthalpies (of metal halides, carbonyls and RuO₄), all four methods put the way from the gaseous precursor to the film too far uphill, by a mean 1.6 to 1.9 eV a molecule (47% to 57% of the mean size). Their spread doesn't show this error, and how it's shared among the steps is unknown.", "That check is of clean faces. Among spectators only two values were checked, water's binding among O on Ru and CO's barrier to burning among O on Rh (with 0.44 of a layer, against the measured 0.5), and the mean absolute error was 0.18 eV (20% of the mean size) in rev-vdW-DF2, 0.33 (37%) in r²SCAN+rVV10, 0.18 (21%) in optB88-vdW and 0.27 (30%) in RPBE. These are too few for a pass.", "A lower arrangement may exist. A fragment that is no step's reactant has seldom had such a start.", "Of 161 random states and tops on covered faces, a search twice as long from another seed found one lower by over 0.1 eV for 29 (18%), by 1.12 eV at most, and only a higher one for 25. It found one for 1 of the 2 that had none.", "In 14 random cases with no spin in the narrower cells, VASP's r²SCAN+rVV10 gave the saddles' heights over their two ends within 0.008 eV of this program's on average (1.0% of their mean size), and 0.04 eV at worst."], "search": "The learned potential PET-MAD relaxed 56 starts, and then 32 changes to the lowest. The starts brought the free molecule down onto the layer or into a hole in it, or took its poses from the clean face, so a lower form may lie behind a barrier. One more had DFT's state on the clean face, held while the spectators settled. Another learned potential relaxed the lowest again. DFT relaxed 6 of the proposed structures.", "reaction": "Ir(EtCp)(cod)(g) → Ir(EtCp)(cod)*", "its_energy_eV": {"covered": {"rev-vdW-DF2": -2.33, "r²SCAN+rVV10": -2.73, "optB88-vdW": -2.61, "RPBE": -0.37, "range": "2.36 eV, 117% of their mean size (0.40 eV without RPBE)", "signs": "agree"}, "clean": {"rev-vdW-DF2": -4.35, "r²SCAN+rVV10": -5.14, "optB88-vdW": -4.16, "RPBE": -0.61}}, "rise_from_the_clean_face_eV": {"rev-vdW-DF2": 2.02, "r²SCAN+rVV10": 2.41, "optB88-vdW": 1.55, "RPBE": 0.24, "range": "2.17 eV, 140% of their mean size (0.86 eV without RPBE)", "signs": "agree"}, "in_rev-vdW-DF2": {"bonded": "C to 1 Ir", "bonded_on_the_clean_face": "Ir to 5 Ir; C to 1 Ir (×5)", "bonds_to_the_slab_Å": {"C12–Ir(s)": [2.25]}, "own_bonds_Å": {"C2–C6": 1.53, "Ir1–C9": 2.29, "C6–C9": 1.49, "Ir1–C10": 2.21, "C9–C10": 1.43, "Ir1–C12": 2.4, "C10–C12": 1.49, "Ir1–C14": 2.22, "C12–C14": 1.49, "Ir1–C16": 2.27, "C9–C16": 1.44, "C14–C16": 1.41, "Ir1–C18": 2.15, "Ir1–C20": 2.16, "C18–C20": 1.42, "C20–C22": 1.51, "C22–C25": 1.54, "Ir1–C28": 2.15, "C25–C28": 1.52, "Ir1–C30": 2.15, "C28–C30": 1.43, "C30–C32": 1.51, "C18–C35": 1.52, "C32–C35": 1.54}, "bader_charge_e": 0.73, "bader_charges_e": {"Ir1": 0.57, "C2": 0.03, "C6": 0.07, "C9": -0.03, "C10": -0.13, "C12": -0.15, "C14": -0.11, "C16": -0.05, "C18": -0.1, "C20": -0.07, "C22": 0.06, "C25": 0.05, "C28": -0.08, "C30": -0.09, "C32": 0.05, "C35": 0.05}, "work_function_eV": {"the_layer_alone": 6.82, "with_it": 5.06}, "wavenumbers_cm-1": "27 31 35 55 60 63 77 83 115 141 178 185 188 229 243 244 262 304 311 335 369 379 398 434 468 480 509 557 567 585 612 678 686 753 761 774 797 818 820 834 855 857 870 880 883 897 912 960 969 972 983 985 992 994 997 1045 1056 1058 1058 1077 1148 1159 1168 1173 1198 1198 1215 1221 1247 1257 1278 1285 1300 1312 1317 1346 1351 1352 1363 1375 1411 1412 1421 1435 1440 1443 1448 1456 1462 1464 2907 2909 2909 2937 2944 2947 2959 2961 2965 2984 2995 3009 3010 3013 3018 3024 3026 3033 3104 3114 3147", "to_the_nearest_spectators_Å": ["H13–O(l) 2.21", "H19–O(l) 2.37", "H7–O(l) 2.40"], "structure_Å": "Ir1 0.00 0.00 3.58; C2 3.45 1.25 5.29; H3 3.93 2.00 5.93; H4 2.72 0.69 5.90; H5 4.23 0.55 4.96; C6 2.78 1.92 4.10; H7 3.53 2.43 3.47; H8 2.10 2.73 4.43; C9 2.03 0.99 3.20; C10 1.07 1.35 2.21; H11 0.73 2.37 2.02; C12 0.79 0.19 1.32; H13 -0.27 0.07 1.02; C14 1.36 -0.94 2.10; H15 1.25 -1.99 1.84; C16 2.19 -0.44 3.13; H17 2.83 -1.04 3.76; C18 -1.76 1.05 4.22; H19 -2.00 1.76 3.41; C20 -0.67 1.41 5.07; H21 -0.19 2.38 4.87; C22 -0.47 0.87 6.46; H23 0.55 1.14 6.79; H24 -1.16 1.37 7.17; C25 -0.64 -0.66 6.54; H26 -0.03 -1.05 7.36; H27 -1.68 -0.92 6.78; C28 -0.24 -1.35 5.24; H29 0.66 -1.97 5.30; C30 -1.18 -1.67 4.22; H31 -0.96 -2.53 3.58; C32 -2.66 -1.33 4.31; H33 -3.11 -1.57 3.34; H34 -3.14 -1.99 5.06; C35 -2.91 0.15 4.65; H36 -3.82 0.49 4.13; H37 -3.10 0.29 5.72; Ir(s) 1.57 0.37 -0.79; O(l) -2.40 -0.43 1.29; O(l) -3.10 2.18 1.35; O(l) 3.52 3.56 1.36"}, "notes": ["Ir(EtCp)(cod)* is bound differently on the clean face (Ir to 5 Ir; C to 1 Ir (×5)), so the two faces' values are of unlike states."], "notes_on_the_results": {"doubts": ["Ir(EtCp)(cod)* on the clean face has a ring that lies on the slab, and holds its Ir by only one carbon, so it's well on the way to splitting."]}, "run_times": ["a search for a fragment's layers with the learned potential PET-MAD (158 atoms): 4,424 s on 16 vCPUs (AMD EPYC).", "anneals by molecular dynamics, and relaxations with a learned potential, and not DFT (134 atoms): 85 s on one shared H100.", "relaxations with a learned potential, and not DFT, 2 runs (134 to 171 atoms): 1 to 2 s each on one shared H100.", "rev-vdW-DF2 relaxation of a slab in our DFT code, 10 runs (134 to 171 atoms): 183 to 2,563 s each on 16 vCPUs (AMD EPYC, Intel Xeon).", "rev-vdW-DF2 single point on a slab in our DFT code, with a search for lower electronic states, 3 runs (134 atoms): 190 to 1,810 s each on 16 vCPUs (AMD EPYC, Intel Xeon).", "a search for a fragment's poses with the learned potential PET-MAD (157 atoms): 911 s on 16 vCPUs (AMD EPYC).", "a search for a fragment's poses among spectators with the learned potential PET-MAD (171 atoms): 854 s on 16 vCPUs (AMD EPYC).", "a search for spectators' places around a held fragment with the learned potential PET-MAD (171 atoms): 196 s on 16 vCPUs (AMD EPYC).", "r²SCAN+rVV10 single point on a slab in our DFT code, with a search for lower electronic states, 2 runs (134 to 171 atoms): 558 to 627 s each on 16 vCPUs (Intel Xeon).", "optB88-vdW single point on a slab in our DFT code, with a search for lower electronic states, 2 runs (134 to 171 atoms): 118 to 206 s each on 16 vCPUs (AMD EPYC).", "RPBE single point on a slab in our DFT code, with a search for lower electronic states, 2 runs (134 to 171 atoms): 120 to 176 s each on 16 vCPUs (Intel Xeon).", "a run of our DFT code that needed more memory (171 atoms): 770 s on 16 vCPUs (AMD EPYC).", "rev-vdW-DF2 single point on a slab in our DFT code, with a search for lower electronic states (171 atoms): 326 s on 32 vCPUs (AMD EPYC).", "rev-vdW-DF2 force constants of an adsorbate by finite differences in our DFT code, 7 runs (171 atoms): 1,482 to 3,795 s each on 16 vCPUs (AMD EPYC, Intel Xeon)."]}